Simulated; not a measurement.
{"subject": "A step of wet etching: the Si–H bond of Si(OSiH₃)₃–H, attacked in water by F⁻, with 3 further water molecules", "context": "The cluster is a free molecule that stands for one site of silicon's native oxide, with no lattice to hold it. The etchant is met in ammonium fluoride and buffered HF. Clusters and etchants are crossed systematically, so this needn't be a workable etch, and one step's rate isn't a film's etch rate.", "cluster_smiles": "[SiH3]O[Si:1](O[SiH3])(O[SiH3])[H:2]", "etchant_smiles": "[F-:3]", "numbered_atoms": "1 is the centre, 2 leaves it, and 3 or an atom like it attacks. Protons on N, O, S and halogens are free to move, so the names are of the starting forms.", "total_charge": -1, "method": {"search": "A learned potential (OrbMol-v2), with a correction for the solvent that we fitted to DFT, searched at random for the complexes, intermediates and saddles, with protons passing directly or by way of the other molecules. It kept only paths on which the named etchant breaks the named bond, though a water may bind the centre too, and which leave the cluster's other bonds whole. So an attack by another of the molecules, on another bond or on a capping group may be faster. Most of that search ran on a quicker network that we taught to copy the potential, which then refined the lowest. All structures are closed shells, so no path by way of radicals, or of the solid's own electrons and holes, was searched.", "structures_and_vibrations": "B3LYP-D4 in PySCF, in a C-PCM continuum of water with SMD's radii (but at least 2 Å for metals), then converged the lowest candidates, followed each saddle downhill to both its ends by relaxations in short steps, and gave the vibrations, by differences of its forces. Its basis is def2-SVP on H to F, and def2-TZVP on heavier atoms without the main groups' f functions, with diffuse functions on N, chalcogens and halogens. Every structure, vibration and energy here is from DFT or beyond. ", "energies": "Final energies are single points by PySCF, in the def2-TZVPD basis with density fitting, in SMD's continuum of water at 25 °C, with SMD18's radii for Br and I and at least 2 Å for each metal. Elements past Kr have def2's scalar-relativistic core potentials, and there is no other relativity, no spin–orbit coupling and no counterpoise correction. The second continuum is C-PCM, with 1.2 times the van der Waals radii (1.32 Å for H, and at least 2.4 Å for metals) and no surface tensions. The values in a vacuum are on the same structures. There most ions with two or more negative charges don't bind their last electrons, which only the basis holds in. CCSD(T) is a composite estimate of its basis limit in a vacuum, with ωB97M-V's solvation energy added: Hartree–Fock in quadruple zeta, MP2's correlation extrapolated from triple and quadruple zeta (both by PySCF), and Psi4's DLPNO-CCSD(T) less its local MP2 in triple zeta, with its normal cut-offs, but for a tight one on pairs and looser ones on triples. The bases are jun-cc-pV(n+d)Z for H, B to F and Al to Cl, cc-pwCVnZ for the d block, and aug-cc-pwCVnZ less its highest diffuse shell for the heavier p block, with core potentials from Cu on. The d block's outer cores and the heavier p block's d shells are correlated, and other cores are frozen. On 14 small reactions of ours, the local approximation was 0.014 eV (0.6% of their mean size) from canonical CCSD(T) on average, and at most 0.04 eV (3%), and bound every complex a little too weakly.", "charges_and_bond_orders": "Charges, Wiberg's bond orders (both in intrinsic atomic orbitals) and frontier levels are ωB97M-V's in SMD. Atoms are numbered by their lines in that point's own structure, and angles are in degrees.", "free_energies": "A free energy adds to each method's energy the zero-point and thermal terms of a rigid rotor and harmonic oscillator, with Grimme's free-rotor entropy for soft modes, at 1 mol/L. Each state is the lowest arrangement that was found for it, with no symmetry number or entropy of conformers, so values are for one bond. Changes of conformer and of hydrogen bonds, the moves of protons away from an intermediate's centre or within the reactants' and products' complexes, and a metal's uptake of water are all taken to be fast.", "barriers_and_rates": "The barrier is the largest rise in free energy along the path, from the separate reactants, their complex, or any intermediate that is reached before that rise's top. B3LYP-D4, with estimated thermal terms, judges which minima off the path are so reached. But where such a minimum seemed deep enough to raise the barrier, and its way in lay within about 30 kJ/mol of that top, ωB97M-V at 25 °C settles it for all methods. Every method's barrier is along the path that is lowest by ωB97M-V, which needn't be its own lowest. Rates are Eyring's, with no tunnelling or recrossing. The continuum is that of pure water at 25 °C at every temperature, which is a rough stand-in for a hot or concentrated bath, and its own entropy is counted in the energy. Bringing molecules together costs a gas's entropy here, so a barrier from the separate reactants probably grows too fast with temperature, by roughly 15 kJ/mol in 100 K, and these rates give no reliable activation energy."}, "known_errors": "These calculations missed their check against measurements, in every method. On 31 measured rates of molecules in water, ωB97M-V's barriers are 13 kJ/mol (17%) off on average, which is over a hundredfold in rate. It orders 49 of 53 clearly different pairs of molecules' rates rightly, but its differences are about as far off as the measured ones are large. Against 19 etch rates of Si, Ge and their compounds, each taken as one site's barrier, it's 27 kJ/mol (30%) off, and orders only 16 of 21 clear pairs rightly, so it doesn't predict selectivities. Its 22 activation energies are 30 kJ/mol (51%) too low on average. No molecule tested an oxidation, fluoride's attack on Si, or any bond of Si or Ge but Si–O, and nothing tested HfO₂, ZrO₂, a low-k film or any III–V compound but AlN. For Si–Si and Si–H bonds, ωB97M-V's barriers are 4 kJ/mol (5%) off on average against five etch rates of silicon, in baths with no oxidant. In our own tests, three new searches in place of the one, with an earlier and less thorough way of following them up, moved 102 barriers by 4 kJ/mol (6%) on average, 13 of them by over 10, and by at most 26. Converging and vibrating the structures again in a triple-zeta basis on every atom moved 21 smaller cases' barriers by 1.2 kJ/mol (1.4%) on average, and by at most 4. The forces leave out the grid's response. Adding it, on a finer grid, moved 34 structures' free energies by 0.3 kJ/mol on average (0.4% of a typical barrier), and by at most 3.", "separate_reactants": {"about": "The zero of every level is the cluster alone at 1 mol/L, and the etchant together with its waters at 1 mol/L, each in the continuum.", "cluster": {"centre": "Si3", "centre's_charge": 1.69, "centre's_neighbours": [{"atoms": "Si3–H11", "group": "H, which leaves", "length_ang": 1.463, "bond_order": 0.85, "charge": -0.19}, {"atoms": "Si3–O2", "group": "O(Si)", "length_ang": 1.627, "bond_order": 0.73, "charge": -1.02, "hydrogen_bonds_accepted": 0, "angle_from_the_leaving_atom": 109}, {"atoms": "Si3–O4", "group": "O(Si)", "length_ang": 1.628, "bond_order": 0.73, "charge": -1.02, "hydrogen_bonds_accepted": 0, "angle_from_the_leaving_atom": 109}, {"atoms": "Si3–O6", "group": "O(Si)", "length_ang": 1.628, "bond_order": 0.73, "charge": -1.02, "hydrogen_bonds_accepted": 0, "angle_from_the_leaving_atom": 109}], "highest_filled_eV": -10.949, "lowest_empty_eV": 0.882}, "etchant_with_its_waters": {"molecules": "F⁻ + 3 H₂O", "highest_filled_eV": -11.043, "imaginary_modes_counted_as_real_per_cm": ["44i"]}}, "mechanism": "associative: the centre takes a new group, and the bond breaks afterwards", "lowest_path_found": [{"point": "saddle 1", "what": "Between the two ends of its descents, Si3–F9 forms.", "unstable_mode_per_cm": "82i", "that_mode_mostly_changes": ["Si3–F9"], "free_energy_at_25_C_kJ_per_mol": {"ωB97M-V": 35.9, "PBE0-D3(BJ)": 46.9, "r²SCAN-D4": 34.0, "LC-ωPBE-D3(BJ)": 48.5, "CCSD(T)": 45.2, "ωB97M-V in C-PCM": 35.6}, "energy_without_thermal_terms_by_ωB97M-V_kJ_per_mol": -45.0, "centre": "Si3", "centre's_charge": 1.65, "centre's_neighbours": [{"atoms": "Si3–H8", "group": "H, which leaves", "length_ang": 1.465, "bond_order": 0.83, "charge": -0.22}, {"atoms": "Si3–O2", "group": "O(Si)", "length_ang": 1.686, "bond_order": 0.64, "charge": -1.03, "hydrogen_bonds_accepted": 0, "angle_from_the_leaving_atom": 98}, {"atoms": "Si3–O4", "group": "O(Si)", "length_ang": 1.65, "bond_order": 0.7, "charge": -1.01, "hydrogen_bonds_accepted": 0, "angle_from_the_leaving_atom": 118}, {"atoms": "Si3–O6", "group": "O(Si)", "length_ang": 1.652, "bond_order": 0.7, "charge": -1.01, "hydrogen_bonds_accepted": 0, "angle_from_the_leaving_atom": 120}, {"atoms": "Si3–F9", "group": "F", "length_ang": 2.158, "bond_order": 0.21, "charge": -0.64, "hydrogen_bonds_accepted": 2, "angle_from_the_leaving_atom": 78}]}, {"point": "intermediate 1", "what": "an adduct", "molecules": "Si₄H₁₀O₃F⁻ + 3 H₂O", "free_energy_at_25_C_kJ_per_mol": {"ωB97M-V": 27.4, "PBE0-D3(BJ)": 36.0, "r²SCAN-D4": 25.0, "LC-ωPBE-D3(BJ)": 38.0, "CCSD(T)": 34.2, "ωB97M-V in C-PCM": 22.7}, "energy_without_thermal_terms_by_ωB97M-V_kJ_per_mol": -54.2, "centre": "Si3", "centre's_charge": 1.65, "centre's_neighbours": [{"atoms": "Si3–H8", "group": "H, which leaves", "length_ang": 1.48, "bond_order": 0.81, "charge": -0.24}, {"atoms": "Si3–O2", "group": "O(Si)", "length_ang": 1.678, "bond_order": 0.67, "charge": -1.01, "hydrogen_bonds_accepted": 0, "angle_from_the_leaving_atom": 124}, {"atoms": "Si3–O4", "group": "O(Si)", "length_ang": 1.762, "bond_order": 0.53, "charge": -1.01, "hydrogen_bonds_accepted": 1, "angle_from_the_leaving_atom": 90}, {"atoms": "Si3–O6", "group": "O(Si)", "length_ang": 1.687, "bond_order": 0.65, "charge": -1.0, "hydrogen_bonds_accepted": 1, "angle_from_the_leaving_atom": 120}, {"atoms": "Si3–F9", "group": "F", "length_ang": 1.781, "bond_order": 0.43, "charge": -0.65, "hydrogen_bonds_accepted": 0, "angle_from_the_leaving_atom": 87}]}, {"point": "saddle 2", "what": "Between the two ends of its descents, Si7–O10 forms, Si3–H8 breaks, H23 moves from O10 to O12 and H26 moves from O12 to H8.", "unstable_mode_per_cm": "1117i", "that_mode_mostly_changes": ["H8–H26", "O12–H26"], "free_energy_at_25_C_kJ_per_mol": {"ωB97M-V": 78.9, "PBE0-D3(BJ)": 75.5, "r²SCAN-D4": 63.8, "LC-ωPBE-D3(BJ)": 85.4, "CCSD(T)": 91.6, "ωB97M-V in C-PCM": 77.6}, "energy_without_thermal_terms_by_ωB97M-V_kJ_per_mol": 23.0, "centre": "Si3", "centre's_charge": 1.95, "centre's_neighbours": [{"atoms": "Si3–H8", "group": "H₂, which leaves", "length_ang": 2.363, "bond_order": 0.09, "charge": -0.36}, {"atoms": "Si3–O2", "group": "O(Si)", "length_ang": 1.621, "bond_order": 0.73, "charge": -1.01, "hydrogen_bonds_accepted": 0, "angle_from_the_leaving_atom": 78}, {"atoms": "Si3–O4", "group": "O(Si)", "length_ang": 1.621, "bond_order": 0.73, "charge": -1.01, "hydrogen_bonds_accepted": 0, "angle_from_the_leaving_atom": 78}, {"atoms": "Si3–O6", "group": "O(Si)", "length_ang": 1.621, "bond_order": 0.74, "charge": -1.01, "hydrogen_bonds_accepted": 0, "angle_from_the_leaving_atom": 78}, {"atoms": "Si3–F9", "group": "F", "length_ang": 1.621, "bond_order": 0.6, "charge": -0.6, "hydrogen_bonds_accepted": 0, "angle_from_the_leaving_atom": 180}], "other_changing_bonds": [{"atoms": "H8–H26", "length_ang": 1.046, "bond_order": 0.43}, {"atoms": "O12–H26", "length_ang": 1.198, "bond_order": 0.45}], "other_imaginary_modes_counted_as_real_per_cm": ["15i"]}, {"point": "the products' complex", "molecules": "Si₄H₁₀O₄F⁻ + H₂ + 2 H₂O", "free_energy_at_25_C_kJ_per_mol": {"ωB97M-V": -59.0, "PBE0-D3(BJ)": -41.4, "r²SCAN-D4": -64.8, "LC-ωPBE-D3(BJ)": -45.9, "CCSD(T)": -53.2, "ωB97M-V in C-PCM": -67.6}, "energy_without_thermal_terms_by_ωB97M-V_kJ_per_mol": -118.8, "centre": "Si3", "centre's_charge": 1.89, "centre's_neighbours": [{"atoms": "Si3–H8", "group": "H₂, which leaves", "length_ang": 3.622, "bond_order": 0, "charge": -0.0}, {"atoms": "Si3–O2", "group": "O(Si)", "length_ang": 1.673, "bond_order": 0.66, "charge": -1.01, "hydrogen_bonds_accepted": 0}, {"atoms": "Si3–O4", "group": "O(Si)", "length_ang": 1.668, "bond_order": 0.67, "charge": -1.02, "hydrogen_bonds_accepted": 0}, {"atoms": "Si3–O6", "group": "O(Si)", "length_ang": 1.744, "bond_order": 0.54, "charge": -1.01, "hydrogen_bonds_accepted": 1}, {"atoms": "Si3–F9", "group": "F", "length_ang": 1.774, "bond_order": 0.45, "charge": -0.64, "hydrogen_bonds_accepted": 0}, {"atoms": "Si3–O10", "group": "OH", "length_ang": 1.686, "bond_order": 0.68, "charge": -0.88, "hydrogen_bonds_accepted": 1}], "imaginary_modes_counted_as_real_per_cm": ["32i"]}], "barrier": {"at_25_C_kJ_per_mol": {"ωB97M-V": 78.9, "PBE0-D3(BJ)": 75.5, "r²SCAN-D4": 63.8, "LC-ωPBE-D3(BJ)": 85.4, "CCSD(T)": 91.6, "ωB97M-V in C-PCM": 77.6}, "range_over_the_methods_kJ_per_mol": 27.8, "that_range_as_percent_of_ωB97M-V's_barrier": 35, "by_ωB97M-V_it_runs": "from the separate reactants to saddle 2", "its_parts_by_ωB97M-V_kJ_per_mol": {"energy_in_a_vacuum": -53.4, "the_continuum": 76.4, "zero_point_energy": -7.1, "thermal_enthalpy": -3.0, "minus_T_times_entropy": 66.0}, "the_same_rise_by_the_structures'_B3LYP-D4_kJ_per_mol": 106.9}, "rates": [{"celsius": 25, "barrier_by_ωB97M-V_kJ_per_mol": 78.9, "log10_of_the_rate_per_second_with_1_mol_per_L_of_etchant": {"ωB97M-V": -1.0, "PBE0-D3(BJ)": -0.4, "r²SCAN-D4": 1.6, "LC-ωPBE-D3(BJ)": -2.2, "CCSD(T)": -3.3, "ωB97M-V in C-PCM": -0.8}, "log10_of_the_dilute_rate_constant_from_the_separate_reactants_by_ωB97M-V_L_per_mol_s": -1.0}, {"celsius": 80, "barrier_by_ωB97M-V_kJ_per_mol": 90.3, "log10_of_the_rate_per_second_with_1_mol_per_L_of_etchant": {"ωB97M-V": -0.5, "PBE0-D3(BJ)": 0.0, "r²SCAN-D4": 1.7, "LC-ωPBE-D3(BJ)": -1.4, "CCSD(T)": -2.4, "ωB97M-V in C-PCM": -0.3}}], "no_reactants'_complex": "By ωB97M-V at 25 °C, the lowest that was found lies above both the separate reactants and a saddle or held point that leads on from it, so it's left out, and the path starts from the separate reactants.", "net_reaction": {"about": "That bond's reaction with the neutral reagent, between separate molecules in the continuum with no explicit water, each at 1 mol/L but for water, which is pure. Against eight measured equilibria, ωB97M-V's net reactions are 28 kJ/mol (109%) too favourable for the four in which HF replaces a borate's OH, and 6 (47%) off on average for the rest. Against the NBS tables (Wagman et al., J. Phys. Chem. Ref. Data 11, Suppl. 2, 1982), ωB97M-V in SMD hydrates a lone HF 14 kJ/mol (43%) too weakly, and a water 4 kJ/mol (16%) too strongly, which by itself makes the side with HF too high.", "smiles": "F + [SiH3]O[SiH](O[SiH3])O[SiH3] >> F[Si](O[SiH3])(O[SiH3])O[SiH3] + [H][H]", "free_energy_at_25_C_kJ_per_mol": {"ωB97M-V": -117.5, "PBE0-D3(BJ)": -108.8, "r²SCAN-D4": -126.5, "LC-ωPBE-D3(BJ)": -111.9, "CCSD(T)": -118.0, "ωB97M-V in C-PCM": -123.5}, "energy_without_thermal_terms_by_ωB97M-V_kJ_per_mol": -113.9}, "other_saddles_or_held_points": {"about": "These are the structures' own B3LYP-D4 energies, with no thermal terms, above the separate reactants. None is on the paths above.", "list": [{"between": ["intermediate 1", "an intermediate with the bond broken and a new group on the centre"], "is_a_saddle": false, "energy_kJ_per_mol": 50.6, "changing_bonds_ang": ["Si–H 3.02"]}]}, "starts_in_the_search": 8325, "series": ["Si–H, with SiH₃ or OSiH₃ on the centre, in which what changes is the number of OSiH₃ groups on the centre", "Si(OSiH₃)₃–H with each etchant"], "structures_ang": {"the separate cluster": ["Si 1.276 -0.475 -2.249", "O 0.045 0.480 -1.705", "Si -1.075 0.769 -0.561", "O -0.399 1.595 0.669", "Si 0.950 1.862 1.581", "O -1.669 -0.642 -0.009", "Si -1.509 -1.902 1.044", "H 1.302 -1.741 -1.478", "H 2.558 0.246 -2.074", "H 1.051 -0.760 -3.684", "H -2.163 1.560 -1.137", "H 2.108 1.162 0.973", "H 0.714 1.347 2.949", "H 1.207 3.319 1.628", "H -1.102 -3.111 0.291", "H -2.815 -2.134 1.702", "H -0.480 -1.574 2.061"], "saddle 1": ["Si 3.579 2.532 -1.022", "O 2.087 1.995 -1.431", "Si 0.879 1.104 -0.662", "O 1.337 -0.413 -1.122", "Si 0.830 -1.954 -0.824", "O 1.236 1.503 0.901", "Si 0.639 1.150 2.396", "H -0.283 1.706 -1.320", "F -0.749 0.041 0.273", "O -2.052 -1.673 1.902", "O -2.856 -0.065 -1.283", "O -4.057 -2.198 -0.050", "H 4.391 1.461 -0.386", "H 3.502 3.680 -0.082", "H 4.266 2.979 -2.259", "H 0.882 -2.295 0.615", "H -0.518 -2.228 -1.373", "H 1.797 -2.830 -1.536", "H 1.526 1.860 3.353", "H 0.705 -0.297 2.703", "H -0.739 1.656 2.590", "H -2.781 -1.946 1.306", "H -1.528 -1.049 1.351", "H -2.537 -0.244 -2.180", "H -2.035 -0.001 -0.727", "H -3.858 -3.007 -0.545", "H -3.662 -1.466 -0.588"], "intermediate 1": ["Si 1.260 1.587 3.239", "O 0.899 0.485 2.074", "Si 1.138 0.417 0.415", "O 0.208 -1.075 0.293", "Si -0.983 -1.660 1.256", "O 0.025 1.270 -0.523", "Si -0.007 2.859 -0.976", "H 2.300 -0.241 -0.223", "F 2.142 1.884 0.517", "O -1.560 -2.424 -2.950", "O 0.893 -2.670 -1.768", "O -2.232 -0.011 -1.670", "H 0.660 1.085 4.501", "H 0.680 2.920 2.942", "H 2.724 1.725 3.440", "H -0.443 -2.261 2.504", "H -1.975 -0.622 1.634", "H -1.687 -2.732 0.506", "H 1.134 3.214 -1.853", "H -0.044 3.772 0.191", "H -1.262 3.040 -1.748", "H -2.100 -3.152 -2.606", "H -0.658 -2.576 -2.569", "H 0.697 -2.063 -1.006", "H 1.590 -2.225 -2.272", "H -1.409 0.315 -1.252", "H -1.989 -0.861 -2.098"], "saddle 2": ["Si -0.026 2.514 -1.089", "O -0.256 1.446 -2.336", "Si -0.302 -0.154 -2.589", "O 1.131 -0.912 -2.570", "Si 2.321 -1.296 -1.479", "O -1.533 -0.943 -1.888", "Si -1.984 -1.456 -0.376", "H 0.292 -0.051 -0.304", "F -0.701 -0.234 -4.158", "O -0.504 -1.838 3.396", "O -0.618 2.075 3.023", "O 0.726 0.030 1.896", "H 1.343 2.430 -0.537", "H -0.210 3.853 -1.703", "H -1.039 2.336 -0.027", "H 3.363 -1.971 -2.293", "H 2.914 -0.090 -0.861", "H 1.843 -2.241 -0.448", "H -0.996 -2.396 0.194", "H -3.260 -2.184 -0.597", "H -2.240 -0.325 0.539", "H -1.241 -1.353 3.794", "H -0.029 -1.159 2.841", "H -1.092 2.497 2.292", "H -0.100 1.340 2.591", "H 0.506 -0.014 0.719", "H 1.691 0.094 1.970"], "the products' complex": ["Si -1.865 1.766 2.334", "O -1.402 0.934 0.995", "Si 0.047 0.746 0.179", "O 1.098 -0.466 0.637", "Si 2.306 -0.568 1.744", "O -0.703 -0.292 -1.005", "Si -2.286 -0.491 -1.367", "H -0.491 -2.818 0.530", "F 0.813 1.829 1.357", "O 0.496 1.827 -1.034", "O 1.057 -1.894 -2.310", "O 1.920 0.678 -3.163", "H -1.679 3.229 2.174", "H -3.313 1.496 2.523", "H -1.141 1.311 3.547", "H 1.814 -0.347 3.126", "H 3.408 0.385 1.459", "H 2.849 -1.947 1.656", "H -2.973 0.801 -1.630", "H -2.351 -1.308 -2.607", "H -3.036 -1.215 -0.308", "H 1.670 -2.263 -1.657", "H 1.423 1.141 -2.452", "H -0.789 -3.492 0.719", "H 1.734 -0.267 -2.978", "H 0.987 2.589 -0.692", "H 0.410 -1.366 -1.776"]}, "run_times": ["search by a learned potential (OrbMol-v2) plus a model of solvation (27 atoms): 647 s on 32 vCPUs (AMD EPYC).", "convergence of saddles, with the descents to their ends, by B3LYP-D4 in C-PCM water, in PySCF, 4 runs (27 atoms): 584 to 1,770 s each on 8 vCPUs (AMD EPYC).", "relaxation of the lowest candidates by B3LYP-D4 in C-PCM water, in PySCF, 5 runs (17 to 27 atoms): 175 to 648 s each on 8 vCPUs (AMD EPYC).", "vibrations by B3LYP-D4 in C-PCM water, in PySCF, 5 runs (27 atoms): 457 to 586 s each on 32 vCPUs (AMD EPYC, Intel Xeon).", "search by a learned potential (OrbMol-v2) plus a model of solvation, 3 runs (10 to 17 atoms): 170 to 221 s each on 16 vCPUs (AMD EPYC, Intel Xeon).", "vibrations by B3LYP-D4 in C-PCM water, in PySCF, 2 runs (17 atoms): 191 to 227 s each on 16 vCPUs (AMD EPYC).", "relaxation of the lowest candidates by B3LYP-D4 in C-PCM water, in PySCF, 3 runs (2 to 10 atoms): 12 to 149 s each on 4 vCPUs (AMD EPYC, Intel Xeon).", "vibrations by B3LYP-D4 in C-PCM water, in PySCF, 3 runs (2 to 10 atoms): 4 to 75 s each on 4 vCPUs (AMD EPYC, Intel Xeon).", "search by a learned potential (OrbMol-v2) plus a model of solvation, 2 runs (2 atoms): 11 to 13 s each on 4 vCPUs (AMD EPYC).", "def2-TZVPD single points in PySCF, in four functionals in SMD water, and in ωB97M-V also in C-PCM and a vacuum, 10 runs (2 to 27 atoms): 5 to 1,032 s each on 4 vCPUs (AMD EPYC, Intel Xeon)."]}